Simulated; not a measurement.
{"material": "amorphous SiO₂/largely crystalline HfO₂ with an oxide layer of Mo", "family": "dipole layers between amorphous silica and largely crystalline hafnia", "design": {"dopant": "Mo", "codopant": null, "share": 50}, "added_cations_1e14_per_cm2": {"Mo": 7.26}, "method": "Learned potentials made this structure. NEP89 quenched the two films, and PET-MAD relaxed them, and then, with every mass set to 25 u, melted the middle of the stack at 5000 K, held it at 3200 K for 4.5 ps, cooled it to 1400 K in 9 ps and then to 100 K, and relaxed it. r²SCAN at 500 eV (PAW, Γ point, dipole correction) then relaxed it for up to 12 steps, towards 0.12 eV/Å. Atoms tagged 0 stayed where the potentials put them, and those tagged 2 moved as one body. The undoped stacks' and crystalline oxides' values were calculated beforehand in the DFT code, with the same PAW files. A threshold shift is the vacuum step of a blank, which is the same stack with a layer of HfO₂, less this stack's.", "check_against_measurements": "This method missed its check: for six elements, differences between mean shifts were 0.32 V off, where 0.25 was allowed and predicting no change gives 0.44. That supports a large change's direction, and not its size. The other quantities are unchecked. No measured shift was compared for Mo.", "limits": "There is no silicon channel, gate metal or fixed charge, and the layer was put at the interface by hand. The potentials have no explicit long-range electrostatics. PET-MAD's energies favour large dipoles more than r²SCAN's do, so it probably exaggerates differences between layers. The slab's free faces can set its gap. The melt's height is fixed by an assumed volume for each oxide, which the added thickness mostly repeats.", "note": "This is one small glass. Its step scatters from glass to glass by 0.6 to 1.2 V, depending on the layer, so only the mean of many is a prediction. A state's shares are as the DFT code divides it among the atoms, and another division would give other shares.", "zero_of_the_shifts": "The blank only adds HfO₂ to HfO₂, which should shift nothing, yet its vacuum step lies 0.26 ± 0.05 V from that of the stack with no layer, for an unknown cause. So the zero of these shifts is unsure by about that much, and those from the blank were mostly more negative than the measured ones. This layer's mean shift is negative from the blank and positive from the stack with no layer, so the calculation doesn't show which way it moves a threshold.", "threshold_shift_of_all_cells_V": {"mean": -0.252, "standard_error": 0.083, "cells": 124, "mean_from_the_stack_with_no_layer": 0.008}, "r2SCAN": {"vacuum_step_hafnia_less_silica_eV": -0.964, "slab_gap_eV": 2.078, "highest_filled_state_shares": {"Si": 0.0, "O": 0.95, "Hf": 0.04, "Mo": 0.0}, "lowest_empty_state_shares": {"Si": 0.0, "O": 0.36, "Hf": 0.04, "Mo": 0.6}, "threshold_shift_V": -0.831, "largest_force_left_eV_per_angstrom": 0.08, "dopants": {"Mo": {"effective_coordination_number": 3.92, "oxygen_bond_angstrom": 1.79, "share_of_its_oxygens_on_Si": 0.12, "share_of_its_oxygens_on_Hf": 0.52}}, "Si_O_Si_bridges": 46, "oxygens_on_one_Si": 4, "O_O_bonds": 0}, "structure_from_the_learned_potentials": {"cell_angstrom": [10.5, 10.5, 31.0], "elements": "Si O O Si O O Si O O O O O O O O O O O Si Si O Si O O O O Si Si O O Si O O Si Si O Si O Si Si O O O O Si Si O O O O O O O Si Si O O O Si Si Si O O Si O O O Si O O O Si O O O O Hf O O O O Hf O O O O Hf O O O O O O Hf O Hf O O Hf O O O O Hf Hf Hf Hf Hf O Hf Hf Hf Hf O Hf Hf Hf O Hf O O O O Hf O Hf O O O O O O O O O O Hf O O Hf O Hf O O O O O O O Mo Mo O O O Mo O Mo O O O O O O Mo O Mo O O Mo O O O O O O Mo", "tags": "00100110100011011001000010011011101100100111100001101101110010010111010111121121111211222212122221221222112121112122112211122111221212221122211211111111111111111111111111111111", "positions_angstrom": [[9.808, 4.388, 6.158], [6.827, 3.411, 7.952], [10.064, 6.712, 12.508], [0.954, 9.727, 6.606], [6.502, 7.398, 5.61], [4.885, 6.668, 10.024], [2.946, 4.492, 9.327], [2.878, 5.903, 8.514], [8.428, 7.92, 9.897], [0.759, 0.532, 5.62], [5.803, 4.938, 6.162], [9.678, 7.114, 7.613], [5.188, 5.705, 12.441], [5.034, 1.115, 11.681], [9.866, 4.404, 7.773], [3.021, 8.329, 9.429], [7.747, 1.847, 11.672], [4.779, 7.23, 7.447], [6.358, 0.833, 6.594], [8.383, 9.41, 10.581], [8.28, 4.0, 5.764], [10.03, 7.358, 6.05], [0.396, 3.266, 5.665], [7.738, 0.859, 7.492], [6.193, 4.074, 10.587], [0.888, 8.255, 5.924], [6.811, 3.658, 6.355], [10.392, 8.306, 12.451], [3.102, 9.934, 11.521], [4.859, 0.7, 7.31], [10.366, 4.112, 9.275], [3.171, 7.332, 11.907], [6.129, 1.727, 9.567], [3.263, 0.778, 7.744], [5.821, 3.276, 9.213], [3.203, 4.858, 10.898], [3.914, 7.117, 8.79], [10.159, 9.804, 7.628], [6.499, 1.046, 10.983], [6.037, 6.415, 6.805], [4.265, 3.652, 8.771], [9.374, 3.989, 12.326], [6.881, 9.973, 10.84], [1.478, 3.814, 9.229], [4.096, 6.134, 11.364], [0.844, 1.93, 6.47], [7.196, 6.24, 7.963], [6.655, 10.052, 5.612], [10.175, 5.834, 5.484], [10.309, 1.618, 12.342], [9.964, 5.4, 10.216], [2.39, 1.992, 7.033], [0.966, 8.52, 11.244], [3.583, 0.863, 10.974], [7.415, 8.677, 6.007], [9.105, 9.191, 12.004], [9.608, 2.857, 10.016], [3.346, 0.906, 9.366], [9.21, 0.554, 8.139], [8.287, 7.394, 8.382], [9.213, 2.55, 11.572], [6.299, 2.237, 5.749], [8.869, 8.301, 5.362], [2.554, 8.526, 10.995], [10.222, 1.77, 7.67], [6.597, 3.795, 13.309], [7.591, 3.749, 16.159], [6.469, 4.815, 12.012], [7.6, 8.695, 7.649], [9.056, 0.121, 9.701], [2.43, 9.941, 7.274], [9.319, 5.511, 11.728], [4.024, 0.678, 17.318], [8.05, 0.232, 20.141], [5.965, 2.676, 21.453], [6.265, 9.003, 25.626], [6.27, 4.249, 20.201], [2.9, 7.641, 21.456], [2.767, 9.006, 25.628], [0.688, 0.441, 16.491], [9.672, 5.468, 22.044], [9.63, 4.187, 20.32], [7.94, 3.06, 20.052], [4.512, 6.6, 23.624], [9.077, 9.271, 16.09], [6.35, 5.489, 21.949], [4.51, 2.602, 25.2], [9.763, 6.564, 25.585], [1.014, 9.325, 23.815], [2.764, 3.751, 25.638], [0.774, 5.492, 16.561], [6.261, 1.309, 25.571], [6.624, 9.962, 18.067], [2.764, 10.44, 24.095], [1.006, 1.354, 23.615], [6.266, 10.44, 24.098], [4.51, 1.35, 23.614], [1.619, 3.654, 13.685], [9.765, 10.444, 24.101], [9.765, 9.008, 25.633], [9.925, 0.178, 21.956], [4.515, 9.323, 23.809], [8.014, 1.353, 23.619], [4.515, 7.856, 25.205], [0.988, 7.003, 21.454], [9.78, 9.561, 20.26], [1.011, 2.602, 25.205], [0.285, 2.051, 17.922], [6.258, 3.751, 25.628], [1.05, 1.576, 21.439], [8.094, 6.911, 21.566], [7.896, 1.664, 21.534], [8.016, 7.856, 25.206], [4.135, 3.127, 19.238], [6.262, 5.191, 24.104], [2.762, 5.192, 24.11], [4.402, 1.252, 21.489], [4.407, 5.226, 20.471], [1.014, 7.858, 25.21], [9.762, 1.312, 25.576], [8.909, 1.255, 17.671], [8.187, 8.166, 19.711], [5.717, 7.525, 19.511], [9.764, 5.194, 24.111], [8.017, 6.602, 23.623], [0.487, 6.754, 18.165], [9.788, 8.104, 21.765], [6.299, 0.228, 21.998], [8.014, 4.076, 23.818], [8.018, 9.325, 23.813], [2.635, 0.256, 21.999], [2.764, 6.563, 25.581], [2.893, 2.674, 21.395], [2.76, 1.309, 25.566], [1.013, 4.078, 23.823], [6.267, 6.56, 25.576], [4.748, 6.984, 21.469], [2.626, 2.039, 11.564], [4.509, 4.073, 23.813], [8.012, 2.605, 25.205], [9.761, 3.753, 25.637], [6.371, 9.509, 20.158], [0.437, 0.72, 19.589], [1.01, 6.605, 23.627], [9.79, 2.696, 21.713], [9.05, 6.418, 17.704], [7.721, 5.802, 11.778], [7.961, 5.55, 20.068], [6.297, 5.241, 18.248], [7.151, 6.814, 18.331], [4.034, 2.337, 17.462], [4.689, 0.005, 20.01], [2.018, 0.973, 14.19], [2.307, 5.341, 18.828], [2.735, 4.276, 20.151], [1.057, 3.19, 19.866], [0.212, 9.415, 15.733], [6.871, 0.966, 15.651], [10.338, 2.985, 15.905], [6.753, 7.548, 16.893], [0.39, 8.896, 13.893], [9.76, 3.808, 18.221], [0.724, 8.278, 19.578], [7.164, 0.978, 17.327], [2.196, 5.144, 21.672], [9.74, 4.601, 16.289], [5.764, 5.582, 15.281], [6.071, 2.261, 18.028], [6.199, 3.985, 15.143], [9.126, 5.343, 14.888], [4.719, 3.07, 15.846], [1.026, 8.203, 16.735], [0.225, 5.887, 19.932], [6.392, 8.139, 21.807], [2.273, 2.655, 17.412], [1.502, 2.103, 13.042]]}, "structure_after_r2SCAN": {"cell_angstrom": [10.5, 10.5, 31.0], "elements": "Si O O Si O O Si O O O O O O O O O O O Si Si O Si O O O O Si Si O O Si O O Si Si O Si O Si Si O O O O Si Si O O O O O O O Si Si O O O Si Si Si O O Si O O O Si O O O Si O O O O Hf O O O O Hf O O O O Hf O O O O O O Hf O Hf O O Hf O O O O Hf Hf Hf Hf Hf O Hf Hf Hf Hf O Hf Hf Hf O Hf O O O O Hf O Hf O O O O O O O O O O Hf O O Hf O Hf O O O O O O O Mo Mo O O O Mo O Mo O O O O O O Mo O Mo O O Mo O O O O O O Mo", "tags": "00100110100011011001000010011011101100100111100001101101110010010111010111121121111211222212122221221222112121112122112211122111221212221122211211111111111111111111111111111111", "positions_angstrom": [[9.808, 4.388, 6.158], [6.827, 3.411, 7.952], [10.049, 6.659, 12.477], [0.954, 9.727, 6.606], [6.502, 7.398, 5.61], [4.88, 6.668, 10.021], [2.944, 4.491, 9.327], [2.878, 5.903, 8.514], [8.415, 7.902, 9.896], [0.759, 0.532, 5.62], [5.803, 4.938, 6.162], [9.678, 7.114, 7.613], [5.18, 5.701, 12.425], [5.008, 1.073, 11.662], [9.866, 4.404, 7.773], [3.049, 8.352, 9.402], [7.752, 1.793, 11.637], [4.779, 7.23, 7.447], [6.358, 0.833, 6.594], [8.367, 9.394, 10.571], [8.28, 4.0, 5.764], [10.03, 7.358, 6.05], [0.396, 3.266, 5.665], [7.738, 0.859, 7.492], [6.186, 4.083, 10.541], [0.888, 8.255, 5.924], [6.811, 3.658, 6.355], [10.398, 8.236, 12.331], [2.989, 9.956, 11.502], [4.859, 0.7, 7.31], [10.364, 4.082, 9.268], [3.165, 7.359, 11.882], [6.112, 1.714, 9.559], [3.263, 0.778, 7.744], [5.813, 3.262, 9.199], [3.194, 4.871, 10.893], [3.914, 7.117, 8.79], [10.159, 9.804, 7.628], [6.477, 1.015, 10.968], [6.037, 6.415, 6.805], [4.265, 3.652, 8.771], [9.376, 3.931, 12.291], [6.861, 9.942, 10.819], [1.48, 3.807, 9.221], [4.085, 6.148, 11.362], [0.844, 1.93, 6.47], [7.196, 6.24, 7.963], [6.655, 10.052, 5.612], [10.175, 5.834, 5.484], [10.324, 1.576, 12.329], [9.938, 5.361, 10.201], [2.39, 1.992, 7.033], [0.928, 8.422, 11.087], [3.541, 0.868, 10.973], [7.415, 8.677, 6.007], [9.114, 9.162, 11.979], [9.621, 2.81, 9.995], [3.334, 0.915, 9.362], [9.21, 0.554, 8.139], [8.287, 7.394, 8.382], [9.222, 2.488, 11.55], [6.299, 2.237, 5.749], [8.869, 8.301, 5.362], [2.528, 8.526, 10.948], [10.222, 1.77, 7.67], [6.495, 3.655, 13.171], [7.401, 3.432, 16.041], [6.435, 4.788, 11.977], [7.6, 8.695, 7.649], [9.046, 0.1, 9.694], [2.43, 9.941, 7.274], [9.298, 5.453, 11.713], [3.804, 0.402, 16.898], [7.757, -0.057, 19.774], [5.688, 2.374, 21.094], [5.961, 8.695, 25.271], [6.004, 3.938, 19.834], [2.625, 7.332, 21.093], [2.463, 8.698, 25.273], [0.589, 0.184, 16.279], [9.366, 5.161, 21.701], [9.371, 3.887, 20.001], [7.679, 2.768, 19.71], [4.208, 6.292, 23.269], [9.019, 8.949, 15.794], [6.059, 5.188, 21.588], [4.206, 2.294, 24.845], [9.46, 6.256, 25.23], [0.71, 9.017, 23.46], [2.46, 3.443, 25.283], [0.512, 5.23, 16.191], [5.957, 1.002, 25.216], [6.38, 9.681, 17.684], [2.46, 10.132, 23.74], [0.702, 1.047, 23.26], [5.962, 10.133, 23.743], [4.206, 1.042, 23.26], [1.602, 3.731, 13.621], [9.461, 10.136, 23.746], [9.461, 8.7, 25.278], [9.617, -0.127, 21.602], [4.211, 9.015, 23.454], [7.71, 1.046, 23.264], [4.212, 7.548, 24.85], [0.711, 6.721, 21.13], [9.487, 9.249, 19.914], [0.707, 2.294, 24.85], [0.065, 1.766, 17.631], [5.955, 3.443, 25.273], [0.755, 1.262, 21.1], [7.811, 6.614, 21.229], [7.612, 1.36, 21.183], [7.713, 7.549, 24.85], [3.885, 2.789, 18.941], [5.958, 4.883, 23.749], [2.458, 4.884, 23.756], [4.123, 0.95, 21.124], [4.135, 4.936, 20.088], [0.71, 7.551, 24.855], [9.458, 1.004, 25.221], [8.695, 0.96, 17.339], [7.905, 7.87, 19.36], [5.451, 7.227, 19.145], [9.46, 4.886, 23.756], [7.713, 6.295, 23.268], [0.285, 6.413, 17.863], [9.489, 7.805, 21.432], [5.999, -0.075, 21.63], [7.711, 3.769, 23.463], [7.714, 9.017, 23.458], [2.351, -0.04, 21.635], [2.46, 6.256, 25.226], [2.597, 2.382, 21.067], [2.456, 1.001, 25.211], [0.709, 3.77, 23.468], [5.963, 6.253, 25.221], [4.477, 6.677, 21.12], [2.62, 2.07, 11.563], [4.205, 3.766, 23.458], [7.708, 2.297, 24.85], [9.457, 3.446, 25.282], [6.079, 9.216, 19.785], [0.16, 0.403, 19.256], [0.706, 6.297, 23.272], [9.5, 2.391, 21.387], [8.843, 6.123, 17.422], [7.706, 5.752, 11.778], [7.695, 5.258, 19.722], [6.049, 4.943, 17.898], [6.928, 6.512, 18.018], [3.809, 2.049, 17.13], [4.412, -0.277, 19.625], [2.111, 1.102, 14.214], [1.996, 4.967, 18.501], [2.499, 3.958, 19.85], [0.775, 2.858, 19.551], [0.171, 9.136, 15.548], [6.645, 0.744, 15.335], [10.123, 2.696, 15.552], [6.595, 7.289, 16.587], [0.528, 8.813, 13.719], [9.537, 3.536, 17.885], [0.431, 7.975, 19.257], [6.939, 0.715, 17.009], [1.943, 4.845, 21.352], [9.501, 4.298, 15.988], [5.655, 5.372, 15.149], [5.818, 1.966, 17.74], [6.052, 3.771, 14.99], [8.754, 5.061, 14.657], [4.508, 2.878, 15.568], [0.964, 7.904, 16.534], [-0.02, 5.583, 19.634], [6.102, 7.854, 21.448], [2.055, 2.374, 17.116], [1.492, 2.153, 13.048]]}, "run_times": ["melt and quench of 2 cells with the learned potential PET-MAD, 64 runs (176 atoms): 2,245 to 7,920 s each on 4 vCPUs (AMD EPYC, Intel Xeon).", "r²SCAN relaxation, 128 runs (176 atoms): 134 to 1,519 s each on 16 vCPUs (AMD EPYC, Intel Xeon).", "HSE06 single point, 4 runs (176 atoms): 613 to 1,022 s each on 16 vCPUs (AMD EPYC, Intel Xeon)."]}